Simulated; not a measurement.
{"property": "core-level binding energies and their shifts (XPS)", "surface": "bare W(110)", "species": "acetone (acetone), adsorbed whole. 1 of its C is bonded to 1 W of the surface; its O is bonded to 3 W of the surface; 1 of its H is bonded to 1 W of the surface.", "structure_from": "r²SCAN+rVV10 in our DFT code relaxed it, after a search with a learned potential. It's the lowest structure found in which the adsorbate stays whole, and its reactions, which may lead lower, weren't searched for. In that functional it lies at -2.24 eV from the clean slab and the free adsorbate.", "series": ["Core levels after adsorption of aldehydes and ketones on bare W(110), changing the groups on the carbonyl", "Core levels after adsorption of acetone on the close-packed faces of bare metals, changing the metal", "Core levels after adsorption of acetone on the metals, nitrides and oxides that meet in selective deposition, changing the surface"], "slab": "The slab was cut from the bulk crystal, with 4 atomic layers. The lowest 2 are held at the bulk's places. Here its cell has 64 W, 3 C, O and 6 H in all, on 1.13 nm², which makes 0.88 of the added species per nm².", "definition": "A binding energy is the energy that takes one electron out of that atom's core shell, with the other electrons relaxed and the nuclei held, as in the main line of an X-ray photoelectron spectrum (XPS). It counts from the Fermi level. For a shift from a gas, the clean face's work function is added. A shift is this line less the other, so that a positive one is a higher binding energy. Its initial-state part is the change in the depth of the shell's Kohn–Sham level without a hole, and its final-state part is the rest, which is negative where the hole is better screened. Satellites, multiplets and vibrations are left out.", "method": "Plane-wave PAW DFT in VASP 6.6.1, in r²SCAN, RPBE and PBEsol, all on that one structure, with a cutoff of 450 eV, real-space projectors, Gaussian smearing of 0.15 eV, a Γ-centred 3×3 mesh, and the Coulomb kernel cut off across the vacuum. The PAW files are W_sv_GW, C, O and H. Each energy is the difference of two self-consistent total energies, with and without the hole (ΔSCF). The hole is spherical and has no spin, and the rest of the core is frozen. The runs have no spin. The electron goes to the Fermi level. Our own classical correction, for a charge and its mirror image with the calculated dipole, takes out the repulsion of the hole's periodic images. Charges are Bader's, from critic2, and count the hole's own. They're only a rough guide to a shift, since a hole makes its atom's basin swell, and the border between two atoms of one element moves easily. So a species' gain of Bader electrons overstates what the hole draws from the slab, most of all where its atom is bonded to the surface. A bond here is a distance within about 0.4 Å of the sum of two covalent radii.", "scale": "The calculation gives only differences, so each functional is made to match one measured line of each element, which no shift depends on: O 1s at 539.9 eV in H2O gas (as given by Ozaki et al., 2016); C 1s at 290.84 eV in CH4 gas (as given by Wang and Chong, 2025); W 4f7/2 at 31.4 eV from the Fermi level in tungsten (as given by the X-Ray Data Booklet).", "known_errors": "Our lab check was on faces of metals, clean and with atoms or small molecules. r²SCAN missed 19 measured shifts of the substrate's own top atoms by 0.07 eV on average, or 20% of their mean size (RPBE by 0.06 eV and PBEsol by 0.06 eV), and by 0.1 at most, and had the right sign in 15 of the 15 of 0.2 eV or more. It missed 34 binding energies by 0.20 eV on average, or 0.05% (RPBE by 0.26 eV and PBEsol by 0.27 eV), and by 0.7 at most. In a change of those from one species or surface to another it missed by 0.29 eV, or 23% of the changes' mean size. That met our own marks. It had no case like this one, with such a species on this sort of substrate, so these values' errors may be larger. On the molecules by which we chose the PAW files, r²SCAN's shifts differed on average from those of all-electron PySCF, whose whole core relaxes, by 0.03 eV for O (2%; 8 molecules; 0.05 eV in the final-state part alone), 0.05 eV for C (1%; 10 molecules; 0.03 eV in the final-state part alone) and 0.07 eV for W (1%; 4 molecules; 0.03 eV in the final-state part alone). In tests on Al, Cu or Ru, a line moved by 0.02 eV on average and 0.07 at most with the holes twice as far apart, at the same coverage (6 holes, in PBEsol); by 0.01 eV on average and 0.02 at most with a finer k-mesh (6 holes, in PBEsol); by 0.04 eV on average and 0.14 at most with a cutoff of 600 eV and exact projectors (6 holes, in r²SCAN). At the top of a tall species the holes' distance moved one by 0.11 eV. No thicker slab of a metal was tested. No shift of a surface species from a free molecule was checked against measurements, and such a one also has the error of the face's vacuum level. The lines are for this coverage, and include the field of the species in the other cells. In three PBEsol tests outside metals, a quarter of the coverage moved a line by 0.14 to 0.37 eV, or 14 to 27% of the species' change to the vacuum level. A line also depends on its structure: bonds 0.02 Å shorter moved one molecule's Hf 4f by 0.22 eV.", "substrate": {"about": "Its own lines are of a hole in a supercell of 64 atoms of the bulk crystal, at the slab's calculated lattice. The scales' crystals have lattices of their own, so even a pure metal's line can differ a little from the one that sets its scale.", "binding_energy_eV": {"W 4f7/2": {"r²SCAN": 31.39, "RPBE": 31.39, "PBEsol": 31.39}}, "clean_face's_work_function_eV": {"r²SCAN": 4.92, "RPBE": 4.68, "PBEsol": 4.92}, "work_function_with_the_species_in_r²SCAN_eV": 4.28}, "lines": [{"line": "O 1s", "atom": "O1", "which_is": "O in acetone, bonded to C, and to 3 W of the surface", "atoms_like_it_with_itself": 1, "bond_lengths_ang": {"C": [1.5], "surface W": [2.12, 2.12, 2.34]}, "height_over_the_clean_face's_outermost_heavy_atom_ang": 1.4, "binding_energy_eV": {"r²SCAN": 531.82, "RPBE": 531.87, "PBEsol": 532.07}, "shifts": [{"from": "free acetone's O bonded to C", "eV": {"r²SCAN": -1.05, "RPBE": -1.19, "PBEsol": -0.89}, "initial-state_part_in_r²SCAN_eV": 3.06, "final-state_part_in_r²SCAN_eV": -4.11}], "in_r²SCAN": {"bader_charge_without_and_with_the_hole_e": [-1.14, -0.75], "species'_gain_of_bader_electrons_with_the_hole": 0.62, "correction_for_the_hole's_images_already_included_eV": 0.0}}, {"line": "C 1s", "atom": "C2", "which_is": "C in acetone, bonded to O and 2 C, and to W of the surface", "atoms_like_it_with_itself": 1, "bond_lengths_ang": {"O": [1.5], "C": [1.5, 1.51], "surface W": [2.17]}, "height_over_the_clean_face's_outermost_heavy_atom_ang": 2.2, "binding_energy_eV": {"r²SCAN": 285.09, "RPBE": 285.12, "PBEsol": 285.27}, "shifts": [{"from": "free acetone's C bonded to O and 2 C", "eV": {"r²SCAN": -3.7, "RPBE": -3.7, "PBEsol": -3.51}, "initial-state_part_in_r²SCAN_eV": 0.14, "final-state_part_in_r²SCAN_eV": -3.84}], "in_r²SCAN": {"bader_charge_without_and_with_the_hole_e": [0.11, -0.69], "species'_gain_of_bader_electrons_with_the_hole": 0.69, "correction_for_the_hole's_images_already_included_eV": -0.02}}, {"line": "C 1s", "atom": "C3", "which_is": "C in acetone, bonded to 3 H and C", "atoms_like_it_with_itself": 1, "bond_lengths_ang": {"H": [1.09, 1.09, 1.1], "C": [1.51]}, "height_over_the_clean_face's_outermost_heavy_atom_ang": 3.2, "binding_energy_eV": {"r²SCAN": 284.47, "RPBE": 284.52, "PBEsol": 284.48}, "shifts": [{"from": "free acetone's C bonded to 3 H and C", "eV": {"r²SCAN": -1.74, "RPBE": -1.86, "PBEsol": -1.74}, "initial-state_part_in_r²SCAN_eV": 0.64, "final-state_part_in_r²SCAN_eV": -2.38}], "in_r²SCAN": {"bader_charge_without_and_with_the_hole_e": [0.01, -1.1], "species'_gain_of_bader_electrons_with_the_hole": 0.46, "correction_for_the_hole's_images_already_included_eV": -0.07}}, {"line": "C 1s", "atom": "C4", "which_is": "C in acetone, bonded to 3 H and C", "atoms_like_it_with_itself": 1, "bond_lengths_ang": {"H": [1.09, 1.1, 1.12], "C": [1.5]}, "height_over_the_clean_face's_outermost_heavy_atom_ang": 2.8, "binding_energy_eV": {"r²SCAN": 284.6, "RPBE": 284.61, "PBEsol": 284.59}, "shifts": [{"from": "free acetone's C bonded to 3 H and C", "eV": {"r²SCAN": -1.61, "RPBE": -1.77, "PBEsol": -1.63}, "initial-state_part_in_r²SCAN_eV": 1.24, "final-state_part_in_r²SCAN_eV": -2.85}], "in_r²SCAN": {"bader_charge_without_and_with_the_hole_e": [-0.06, -1.12], "species'_gain_of_bader_electrons_with_the_hole": 0.52, "correction_for_the_hole's_images_already_included_eV": -0.03}}, {"line": "W 4f7/2", "atom": "W5", "which_is": "surface W bonded to 10 W, and to C and O of the species", "atoms_like_it_with_itself": 1, "bond_lengths_ang": {"W": "2.71 to 3.21", "species C": [2.17], "species O": [2.34]}, "height_over_the_clean_face's_outermost_heavy_atom_ang": 0.1, "binding_energy_eV": {"r²SCAN": 31.32, "RPBE": 31.31, "PBEsol": 31.32}, "shifts": [{"from": "the substrate's own line", "eV": {"r²SCAN": -0.07, "RPBE": -0.08, "PBEsol": -0.07}, "initial-state_part_in_r²SCAN_eV": 0.07, "final-state_part_in_r²SCAN_eV": -0.14}], "in_r²SCAN": {"bader_charge_without_and_with_the_hole_e": [0.34, -0.24], "correction_for_the_hole's_images_already_included_eV": 0.0}}, {"line": "W 4f7/2", "atom": "W6", "which_is": "surface W bonded to H and 10 W", "atoms_like_it_with_itself": 1, "bond_lengths_ang": {"H": [2.19], "W": "2.68 to 3.18"}, "height_over_the_clean_face's_outermost_heavy_atom_ang": 0.0, "binding_energy_eV": {"r²SCAN": 31.15, "RPBE": 31.17, "PBEsol": 31.18}, "shifts": [{"from": "the substrate's own line", "eV": {"r²SCAN": -0.24, "RPBE": -0.23, "PBEsol": -0.21}, "initial-state_part_in_r²SCAN_eV": -0.06, "final-state_part_in_r²SCAN_eV": -0.18}], "in_r²SCAN": {"bader_charge_without_and_with_the_hole_e": [0.02, -0.54], "correction_for_the_hole's_images_already_included_eV": 0.0}}, {"line": "W 4f7/2", "atom": "W7", "which_is": "surface W bonded to 10 W, and to O of the species", "atoms_like_it_with_itself": 2, "bond_lengths_ang": {"W": "2.67 to 3.18", "species O": [2.12]}, "height_over_the_clean_face's_outermost_heavy_atom_ang": 0.0, "binding_energy_eV": {"r²SCAN": 31.33, "RPBE": 31.34, "PBEsol": 31.35}, "shifts": [{"from": "the substrate's own line", "eV": {"r²SCAN": -0.06, "RPBE": -0.05, "PBEsol": -0.04}, "initial-state_part_in_r²SCAN_eV": 0.09, "final-state_part_in_r²SCAN_eV": -0.15}], "in_r²SCAN": {"bader_charge_without_and_with_the_hole_e": [0.24, -0.32], "range_of_the_like_atoms'_initial-state_shifts_from_this_one_eV": [0.0, 0.13], "correction_for_the_hole's_images_already_included_eV": 0.0}}], "agreement_of_the_functionals": {"shifts_whose_sign_they_agree_on": 5, "shifts_whose_sign_they_disagree_on": 0, "other_shifts_within_0.1_eV_of_zero_in_one_or_more": 2, "their_mean_span": "0.12 eV, or 10% of the shifts' mean size"}, "clean_face's_top_atoms'_binding_energies_in_r²SCAN_eV": ["W bonded to 10 W, 0.0 Å deep: 31.16", "W bonded to 14 W, 2.2 Å deep: 31.40"], "structure": {"about": "In Å, with z along the outward normal. The atoms with lines are numbered, and the rest of the species and the slab's nearest atoms follow.", "cell_ang": [[10.951, 0.0, 0.0], [-3.65, 10.325, 0.0], [0.0, 0.0, 21.0]], "atoms": ["O1 0.00 0.00 0.00", "C2 1.21 0.49 0.74", "C3 0.79 1.52 1.76", "C4 1.89 -0.68 1.40", "W5 1.64 1.04 -1.32", "W6 2.58 -1.62 -1.41", "W7 -1.19 1.06 -1.40", "H 0.24 1.06 2.59", "H 1.67 2.02 2.15", "H 0.15 2.29 1.31", "H 2.82 -0.35 1.86", "H 2.14 -1.54 0.73", "H 1.25 -1.14 2.17", "W -0.21 -1.58 -1.39", "W -2.04 3.59 -1.43", "W -3.86 1.01 -1.43", "W 3.43 -4.16 -1.43", "W 5.26 -1.55 -1.43", "W -2.05 -0.27 -3.58", "W -0.22 2.30 -3.58", "W 1.60 -2.85 -3.59", "W 3.42 -0.26 -3.59", "W 4.34 1.02 -1.44", "W 0.69 3.60 -1.44", "W 2.52 2.32 -3.62", "W 0.68 -0.28 -3.58", "W 4.33 -2.85 -3.60", "W -2.96 2.31 -3.60", "W 3.43 3.59 -1.45", "W 0.68 -4.13 -1.43", "W -2.98 -1.57 -1.45"]}, "run_times": ["the ground state of a slab in VASP, in PBEsol and then RPBE and then r²SCAN (74 atoms): 3,448 s on 16 vCPUs (AMD EPYC).", "a core hole of a slab in VASP, in PBEsol and then RPBE and then r²SCAN, 7 runs (74 atoms): 3,576 to 7,219 s each on 16 vCPUs (AMD EPYC, Intel Xeon)."]}